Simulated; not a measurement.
{"material": "amorphous P₀.₇La₀.₃O₂.₂ on 4H-SiC", "family": "amorphous insulators on GaN and silicon carbide", "design": {"channel": "4H-SiC", "host": "P", "guest": "La", "share": 0.3, "nitrogen": 0}, "what": "one periodic stack of amorphous P₀.₇La₀.₃O₂.₂ and 4H-SiC(0001), with two interfaces", "formula": "La9C120H24O78P21Si120", "method": "Quenched from the melt with the learned potential PET-MAD, and partly relaxed in r²SCAN with the channel's inner planes held. The barriers use this stack's line-up, HSE06 edges for the channel, and dielectric-dependent PBE0 edges for the vibrating glass. The channel is two mirrored halves, whose backs are capped with hydrogen and face each other across a gap.", "check_against_measurements": {"summary": "Barriers for holes were compared with 18 photoemission values from three groups, mostly of simple oxides on GaN. A change of insulator within one group's values was 0.63 eV off, against 1.03 eV for predicting no change, but among the metal oxides alone it was hardly better than predicting no change. Barriers for electrons failed the same check (1.6 eV off, no better than no change), and oxynitrides, the interface's own dipole and the other properties are unchecked.", "properties": {"barrier for holes": {"bar": "missed, with an error in a change of 0.63 eV, where 0.5 was allowed and predicting no change gives 1.03", "least_change_taken_as_resolved": "0.65 eV"}}, "failed": {"barrier for electrons": "an error in a change of 1.63 eV, against a bar of 0.50 and 1.60 for predicting no change"}}, "known_limit": "Against 12 measured cases on GaN and SiC, ten of this method's conduction edges were within about 0.8 eV, as often high as low. MgO's was about 3 eV too low, and that of an oxide of Al and Ti 1.5 eV too high. So a change in the barrier for electrons between insulators was no better than predicting none.", "caveats": ["By our own rule, a cell is partly crystallised if its cations' strongest Bragg peak is over half a perfect crystal's. Glassy ones have 0.15 to 0.4 of it, and some lie between.", "The hybrid's gaps of these glasses can miss those of real films by about 2 eV either way. Silica's is 9.9 eV against a measured 8.9 (Afanas'ev and Stesmans, 2000), and MgO's barriers on GaN are 2.3 eV for holes and 0.1 for electrons, against a measured 1.2 and 2.8 (Supardan and colleagues, 2019)."], "quench_ps": 13.8, "partly_crystallised": false, "strongest_bragg_peak_of_the_cations": 0.266, "barriers_ev": {"electrons": 3.427, "holes": 2.184}, "r2scan_gap_at_one_k_point_ev": 1.848, "largest_force_left_ev_angstrom": 0.243, "structure_from_learned_potential": {"lattice_angstrom": [[9.228, 5.328, 0.0], [-9.228, 5.328, 0.0], [0.0, 0.0, 45.717]], "sites_fractional": [["Si", 0.0004, 0.5011, 0.601], ["Si", 0.1677, 0.8355, 0.601], ["Si", 0.995, 0.9967, 0.599], ["Si", 0.1637, 0.3337, 0.601], ["Si", 0.3354, 0.6677, 0.6002], ["Si", 0.3342, 0.17, 0.5989], ["Si", 0.4991, 0.501, 0.5984], ["Si", 0.6708, 0.8392, 0.5992], ["Si", 0.5031, 0.0065, 0.5976], ["Si", 0.6661, 0.3361, 0.5964], ["Si", 0.8354, 0.6666, 0.6005], ["Si", 0.832, 0.174, 0.5955], ["C", 0.1686, 0.6687, 0.5871], ["C", 0.3343, 0.0026, 0.5863], ["C", 0.1647, 0.1657, 0.5871], ["C", 0.3312, 0.5003, 0.5861], ["C", 0.5018, 0.8366, 0.5869], ["C", 0.499, 0.3342, 0.5847], ["C", 0.669, 0.671, 0.5863], ["C", 0.8337, 0.005, 0.5853], ["C", 0.6652, 0.1697, 0.583], ["C", 0.8342, 0.5013, 0.5857], ["C", 0.0004, 0.8337, 0.586], ["C", 0.0011, 0.3364, 0.5852], ["Si", 0.1668, 0.6667, 0.5451], ["Si", 0.3332, 0.0004, 0.5444], ["Si", 0.1661, 0.1664, 0.5448], ["Si", 0.3323, 0.5001, 0.5447], ["Si", 0.5, 0.8333, 0.5445], ["Si", 0.4996, 0.3333, 0.5437], ["Si", 0.6674, 0.6677, 0.5447], ["Si", 0.8336, 0.0005, 0.5438], ["Si", 0.6662, 0.1673, 0.5427], ["Si", 0.8339, 0.5006, 0.5443], ["Si", 0.0, 0.833, 0.5446], ["Si", 0.0008, 0.3345, 0.5442], ["C", 0.1667, 0.5, 0.5307], ["C", 0.3333, 0.8333, 0.5307], ["C", 0.1667, 1.0, 0.5307], ["C", 0.3333, 0.3333, 0.5307], ["C", 0.5, 0.6667, 0.5307], ["C", 0.5, 0.1667, 0.5307], ["C", 0.6667, 0.5, 0.5307], ["C", 0.8333, 0.8333, 0.5307], ["C", 0.6667, 1.0, 0.5307], ["C", 0.8333, 0.3333, 0.5307], ["C", 0.0, 0.6667, 0.5307], ["C", 0.0, 0.1667, 0.5307], ["Si", 0.1667, 0.5, 0.4893], ["Si", 0.3333, 0.8333, 0.4893], ["Si", 0.1667, 1.0, 0.4893], ["Si", 0.3333, 0.3333, 0.4893], ["Si", 0.5, 0.6667, 0.4893], ["Si", 0.5, 0.1667, 0.4893], ["Si", 0.6667, 0.5, 0.4893], ["Si", 0.8333, 0.8333, 0.4893], ["Si", 0.6667, 1.0, 0.4893], ["Si", 0.8333, 0.3333, 0.4893], ["Si", 0.0, 0.6667, 0.4893], ["Si", 0.0, 0.1667, 0.4893], ["C", 0.1667, 0.6667, 0.4755], ["C", 0.3333, 0.0, 0.4755], ["C", 0.1667, 0.1667, 0.4755], ["C", 0.3333, 0.5, 0.4755], ["C", 0.5, 0.8333, 0.4755], ["C", 0.5, 0.3333, 0.4755], ["C", 0.6667, 0.6667, 0.4755], ["C", 0.8333, 0.0, 0.4755], ["C", 0.6667, 0.1667, 0.4755], ["C", 0.8333, 0.5, 0.4755], ["C", 0.0, 0.8333, 0.4755], ["C", 0.0, 0.3333, 0.4755], ["Si", 0.1667, 0.6667, 0.4342], ["Si", 0.3333, 0.0, 0.4342], ["Si", 0.1667, 0.1667, 0.4342], ["Si", 0.3333, 0.5, 0.4342], ["Si", 0.5, 0.8333, 0.4342], ["Si", 0.5, 0.3333, 0.4342], ["Si", 0.6667, 0.6667, 0.4342], ["Si", 0.8333, 0.0, 0.4342], ["Si", 0.6667, 0.1667, 0.4342], ["Si", 0.8333, 0.5, 0.4342], ["Si", 0.0, 0.8333, 0.4342], ["Si", 0.0, 0.3333, 0.4342], ["C", 1.0, 0.5, 0.4206], ["C", 0.1667, 0.8333, 0.4206], ["C", 0.0, 0.0, 0.4206], ["C", 0.1667, 0.3333, 0.4206], ["C", 0.3333, 0.6667, 0.4206], ["C", 0.3333, 0.1667, 0.4206], ["C", 0.5, 0.5, 0.4206], ["C", 0.6667, 0.8333, 0.4206], ["C", 0.5, 1.0, 0.4206], ["C", 0.6667, 0.3333, 0.4206], ["C", 0.8333, 0.6667, 0.4206], ["C", 0.8333, 0.1667, 0.4206], ["Si", 1.0, 0.5, 0.3791], ["Si", 0.1667, 0.8333, 0.3791], ["Si", 0.0, 0.0, 0.3791], ["Si", 0.1667, 0.3333, 0.3791], ["Si", 0.3333, 0.6667, 0.3791], ["Si", 0.3333, 0.1667, 0.3791], ["Si", 0.5, 0.5, 0.3791], ["Si", 0.6667, 0.8333, 0.3791], ["Si", 0.5, 1.0, 0.3791], ["Si", 0.6667, 0.3333, 0.3791], ["Si", 0.8333, 0.6667, 0.3791], ["Si", 0.8333, 0.1667, 0.3791], ["C", 0.1667, 0.6667, 0.3653], ["C", 0.3333, 0.0, 0.3653], ["C", 0.1667, 0.1667, 0.3653], ["C", 0.3333, 0.5, 0.3653], ["C", 0.5, 0.8333, 0.3653], ["C", 0.5, 0.3333, 0.3653], ["C", 0.6667, 0.6667, 0.3653], ["C", 0.8333, 0.0, 0.3653], ["C", 0.6667, 0.1667, 0.3653], ["C", 0.8333, 0.5, 0.3653], ["C", 0.0, 0.8333, 0.3653], ["C", 0.0, 0.3333, 0.3653], ["H", 0.1667, 0.6667, 0.3419], ["H", 0.3333, 0.0, 0.3419], ["H", 0.1667, 0.1667, 0.3419], ["H", 0.3333, 0.5, 0.3419], ["H", 0.5, 0.8333, 0.3419], ["H", 0.5, 0.3333, 0.3419], ["H", 0.6667, 0.6667, 0.3419], ["H", 0.8333, 0.0, 0.3419], ["H", 0.6667, 0.1667, 0.3419], ["H", 0.8333, 0.5, 0.3419], ["H", 0.0, 0.8333, 0.3419], ["H", 0.0, 0.3333, 0.3419], ["Si", 0.0009, 0.5022, 0.0001], ["Si", 0.1624, 0.8354, 0.9996], ["Si", 0.9895, 0.9914, 0.9998], ["Si", 0.1674, 0.3281, 0.0014], ["Si", 0.3262, 0.6623, 0.9998], ["Si", 0.3322, 0.1664, 0.0018], ["Si", 0.4969, 0.4961, 1.0], ["Si", 0.6676, 0.833, 0.9999], ["Si", 0.5045, 0.0034, 0.0006], ["Si", 0.6666, 0.3306, 0.0015], ["Si", 0.8334, 0.6602, 0.9979], ["Si", 0.8296, 0.1682, 0.0022], ["C", 0.1651, 0.669, 0.0135], ["C", 0.3341, 0.9997, 0.0127], ["C", 0.1612, 0.1594, 0.014], ["C", 0.3316, 0.4988, 0.0138], ["C", 0.4968, 0.8303, 0.0118], ["C", 0.5, 0.333, 0.0143], ["C", 0.6642, 0.6637, 0.0124], ["C", 0.8302, 0.0004, 0.0143], ["C", 0.6648, 0.1657, 0.0162], ["C", 0.8333, 0.4946, 0.0141], ["C", 0.9972, 0.8317, 0.0139], ["C", 0.0022, 0.3339, 0.013], ["Si", 0.166, 0.6673, 0.0551], ["Si", 0.3334, 1.0, 0.055], ["Si", 0.1651, 0.1647, 0.0554], ["Si", 0.3334, 0.5003, 0.0553], ["Si", 0.4994, 0.8326, 0.0547], ["Si", 0.5006, 0.3338, 0.0555], ["Si", 0.6664, 0.666, 0.0544], ["Si", 0.8329, 0.9998, 0.0554], ["Si", 0.6663, 0.1665, 0.0563], ["Si", 0.8336, 0.4994, 0.0551], ["Si", 0.9994, 0.833, 0.0549], ["Si", 0.0004, 0.3337, 0.0552], ["C", 0.1667, 0.5, 0.0687], ["C", 0.3333, 0.8333, 0.0687], ["C", 0.1667, 1.0, 0.0687], ["C", 0.3333, 0.3333, 0.0687], ["C", 0.5, 0.6667, 0.0687], ["C", 0.5, 0.1667, 0.0687], ["C", 0.6667, 0.5, 0.0687], ["C", 0.8333, 0.8333, 0.0687], ["C", 0.6667, 1.0, 0.0687], ["C", 0.8333, 0.3333, 0.0687], ["C", 0.0, 0.6667, 0.0687], ["C", 0.0, 0.1667, 0.0687], ["Si", 0.1667, 0.5, 0.1101], ["Si", 0.3333, 0.8333, 0.1101], ["Si", 0.1667, 1.0, 0.1101], ["Si", 0.3333, 0.3333, 0.1101], ["Si", 0.5, 0.6667, 0.1101], ["Si", 0.5, 0.1667, 0.1101], ["Si", 0.6667, 0.5, 0.1101], ["Si", 0.8333, 0.8333, 0.1101], ["Si", 0.6667, 1.0, 0.1101], ["Si", 0.8333, 0.3333, 0.1101], ["Si", 0.0, 0.6667, 0.1101], ["Si", 0.0, 0.1667, 0.1101], ["C", 0.1667, 0.6667, 0.1239], ["C", 0.3333, 0.0, 0.1239], ["C", 0.1667, 0.1667, 0.1239], ["C", 0.3333, 0.5, 0.1239], ["C", 0.5, 0.8333, 0.1239], ["C", 0.5, 0.3333, 0.1239], ["C", 0.6667, 0.6667, 0.1239], ["C", 0.8333, 0.0, 0.1239], ["C", 0.6667, 0.1667, 0.1239], ["C", 0.8333, 0.5, 0.1239], ["C", 0.0, 0.8333, 0.1239], ["C", 0.0, 0.3333, 0.1239], ["Si", 0.1667, 0.6667, 0.1652], ["Si", 0.3333, 0.0, 0.1652], ["Si", 0.1667, 0.1667, 0.1652], ["Si", 0.3333, 0.5, 0.1652], ["Si", 0.5, 0.8333, 0.1652], ["Si", 0.5, 0.3333, 0.1652], ["Si", 0.6667, 0.6667, 0.1652], ["Si", 0.8333, 0.0, 0.1652], ["Si", 0.6667, 0.1667, 0.1652], ["Si", 0.8333, 0.5, 0.1652], ["Si", 0.0, 0.8333, 0.1652], ["Si", 0.0, 0.3333, 0.1652], ["C", 1.0, 0.5, 0.1789], ["C", 0.1667, 0.8333, 0.1789], ["C", 0.0, 0.0, 0.1789], ["C", 0.1667, 0.3333, 0.1789], ["C", 0.3333, 0.6667, 0.1789], ["C", 0.3333, 0.1667, 0.1789], ["C", 0.5, 0.5, 0.1789], ["C", 0.6667, 0.8333, 0.1789], ["C", 0.5, 1.0, 0.1789], ["C", 0.6667, 0.3333, 0.1789], ["C", 0.8333, 0.6667, 0.1789], ["C", 0.8333, 0.1667, 0.1789], ["Si", 1.0, 0.5, 0.2203], ["Si", 0.1667, 0.8333, 0.2203], ["Si", 0.0, 0.0, 0.2203], ["Si", 0.1667, 0.3333, 0.2203], ["Si", 0.3333, 0.6667, 0.2203], ["Si", 0.3333, 0.1667, 0.2203], ["Si", 0.5, 0.5, 0.2203], ["Si", 0.6667, 0.8333, 0.2203], ["Si", 0.5, 1.0, 0.2203], ["Si", 0.6667, 0.3333, 0.2203], ["Si", 0.8333, 0.6667, 0.2203], ["Si", 0.8333, 0.1667, 0.2203], ["C", 0.1667, 0.6667, 0.2341], ["C", 0.3333, 0.0, 0.2341], ["C", 0.1667, 0.1667, 0.2341], ["C", 0.3333, 0.5, 0.2341], ["C", 0.5, 0.8333, 0.2341], ["C", 0.5, 0.3333, 0.2341], ["C", 0.6667, 0.6667, 0.2341], ["C", 0.8333, 0.0, 0.2341], ["C", 0.6667, 0.1667, 0.2341], ["C", 0.8333, 0.5, 0.2341], ["C", 0.0, 0.8333, 0.2341], ["C", 0.0, 0.3333, 0.2341], ["H", 0.1667, 0.6667, 0.2575], ["H", 0.3333, 0.0, 0.2575], ["H", 0.1667, 0.1667, 0.2575], ["H", 0.3333, 0.5, 0.2575], ["H", 0.5, 0.8333, 0.2575], ["H", 0.5, 0.3333, 0.2575], ["H", 0.6667, 0.6667, 0.2575], ["H", 0.8333, 0.0, 0.2575], ["H", 0.6667, 0.1667, 0.2575], ["H", 0.8333, 0.5, 0.2575], ["H", 0.0, 0.8333, 0.2575], ["H", 0.0, 0.3333, 0.2575], ["O", 0.8317, 0.0295, 0.9242], ["O", 0.5107, 0.805, 0.8296], ["P", 0.6584, 0.9307, 0.814], ["O", 0.5341, 0.0413, 0.6341], ["O", 0.2228, 0.8721, 0.8013], ["O", 0.8844, 0.3997, 0.8823], ["O", 0.5389, 0.0321, 0.9649], ["O", 0.8113, 0.1838, 0.9666], ["P", 0.6713, 0.1731, 0.951], ["O", 0.4125, 0.4514, 0.7302], ["O", 0.3577, 0.6757, 0.6364], ["O", 0.2694, 0.8784, 0.8564], ["O", 0.6545, 0.4718, 0.7194], ["P", 0.3133, 0.1526, 0.6679], ["O", 0.7813, 0.9638, 0.8343], ["O", 0.4666, 0.8553, 0.6782], ["O", 0.1734, 0.8472, 0.636], ["O", 0.9969, 0.472, 0.7921], ["O", 0.8581, 0.0666, 0.6734], ["O", 0.3146, 0.2997, 0.9194], ["O", 0.2995, 0.6434, 0.9633], ["O", 0.1127, 0.3505, 0.8531], ["O", 0.6593, 0.3019, 0.9656], ["P", 0.3983, 0.6998, 0.6695], ["La", 0.1674, 0.428, 0.773], ["O", 0.4783, 0.627, 0.6799], ["O", 0.0451, 0.082, 0.8823], ["O", 0.1884, 0.5958, 0.7381], ["O", 0.6853, 0.8525, 0.9643], ["O", 0.5456, 0.4095, 0.7705], ["P", 0.1883, 0.8583, 0.9297], ["O", 0.2298, 0.8177, 0.71], ["O", 0.0075, 0.5799, 0.6993], ["La", 0.2546, 0.0897, 0.8819], ["O", 0.8643, 0.6192, 0.7933], ["O", 0.3486, 0.186, 0.6353], ["O", 0.2909, 0.3997, 0.8119], ["O", 0.636, 0.6623, 0.7479], ["O", 0.9581, 0.9691, 0.6351], ["La", 0.6455, 0.5503, 0.6695], ["O", 0.8391, 0.6588, 0.6358], ["O", 0.1508, 0.4614, 0.9226], ["O", 0.3706, 0.3139, 0.6835], ["O", 0.1711, 0.7005, 0.9242], ["P", 0.5743, 0.4952, 0.7434], ["O", 0.8192, 0.4339, 0.8311], ["P", 0.516, 0.6899, 0.8511], ["O", 0.0669, 0.6584, 0.8303], ["P", 0.5583, 0.745, 0.7631], ["O", 0.17, 0.3421, 0.7089], ["O", 0.0274, 0.512, 0.9638], ["O", 0.1901, 0.3182, 0.9654], ["O", 0.347, 0.3335, 0.8586], ["O", 0.5861, 0.7574, 0.8792], ["O", 0.6602, 0.3136, 0.6339], ["La", 0.9685, 0.2433, 0.8962], ["O", 0.6913, 0.1945, 0.6787], ["O", 0.1483, 0.3247, 0.636], ["O", 0.373, 0.1391, 0.8112], ["O", 0.7975, 0.7833, 0.924], ["P", 0.9348, 0.5505, 0.809], ["O", 0.4991, 0.4879, 0.6329], ["O", 0.0753, 0.8666, 0.912], ["O", 0.261, 0.1835, 0.7308], ["O", 0.5548, 0.8439, 0.7402], ["O", 0.0237, 0.9441, 0.7293], ["P", 0.3003, 0.0292, 0.7875], ["O", 0.9961, 0.491, 0.6359], ["P", 0.792, 0.4482, 0.8672], ["O", 0.8045, 0.1865, 0.6318], ["O", 0.4609, 0.4595, 0.9638], ["P", 0.1612, 0.574, 0.9427], ["La", 0.4919, 0.0025, 0.7181], ["O", 0.6902, 0.8644, 0.636], ["P", 0.3264, 0.3185, 0.9512], ["O", 0.4063, 0.1021, 0.6819], ["La", 0.0392, 0.8136, 0.676], ["P", 0.8279, 0.9345, 0.657], ["P", 0.2664, 0.4041, 0.8449], ["La", 0.0059, 0.3412, 0.6703], ["O", 0.9589, 0.9749, 0.964], ["O", 0.3494, 0.5735, 0.8546], ["O", 0.5916, 0.6204, 0.8352], ["P", 0.295, 0.3199, 0.7126], ["O", 0.6287, 0.3449, 0.8673], ["O", 0.1649, 0.0437, 0.7769], ["O", 0.1663, 0.8507, 0.964], ["O", 0.6729, 0.833, 0.7873], ["O", 0.239, 0.6123, 0.6838], ["La", 0.8526, 0.8383, 0.8739], ["P", 0.6665, 0.1794, 0.6466], ["O", 0.8097, 0.8146, 0.6776], ["O", 0.0559, 0.8916, 0.839], ["P", 0.8192, 0.9066, 0.9423], ["O", 0.4166, 0.6324, 0.7752], ["O", 0.3848, 0.0313, 0.7613], ["P", 0.1024, 0.0727, 0.7479], ["O", 0.1564, 0.0723, 0.675], ["O", 0.3356, 0.9777, 0.9216], ["O", 0.63, 0.0396, 0.8008], ["O", 0.0457, 0.1703, 0.7569], ["La", 0.5486, 0.3905, 0.8226], ["O", 0.3313, 0.187, 0.9658], ["P", 0.1632, 0.6535, 0.7104], ["O", 0.6862, 0.1816, 0.9194], ["O", 0.8332, 0.6043, 0.8713], ["O", 0.843, 0.6436, 0.9646], ["P", 0.1532, 0.8292, 0.8341]]}, "structure_after_r2scan": {"lattice_angstrom": [[9.228, 5.328, 0.0], [-9.228, 5.328, 0.0], [0.0, 0.0, 45.717]], "sites_fractional": [["Si", 0.0002, 0.4995, 0.6011], ["Si", 0.1667, 0.8352, 0.6013], ["Si", 0.9955, 0.9967, 0.5988], ["Si", 0.1642, 0.3329, 0.6007], ["Si", 0.335, 0.6664, 0.6004], ["Si", 0.3348, 0.1695, 0.5988], ["Si", 0.5004, 0.5005, 0.5987], ["Si", 0.6714, 0.8373, 0.5995], ["Si", 0.5025, 0.0051, 0.5976], ["Si", 0.6662, 0.3356, 0.5964], ["Si", 0.8359, 0.6661, 0.6004], ["Si", 0.8318, 0.1729, 0.5958], ["C", 0.1686, 0.6684, 0.5874], ["C", 0.3341, 0.0018, 0.5863], ["C", 0.1653, 0.1651, 0.5869], ["C", 0.3322, 0.5002, 0.5861], ["C", 0.502, 0.8356, 0.5871], ["C", 0.4992, 0.3335, 0.5846], ["C", 0.6691, 0.6702, 0.5861], ["C", 0.8333, 0.0042, 0.5853], ["C", 0.6651, 0.1689, 0.583], ["C", 0.8343, 0.5004, 0.5856], ["C", 0.0005, 0.8337, 0.5858], ["C", 0.0008, 0.3351, 0.585], ["Si", 0.1667, 0.6666, 0.5454], ["Si", 0.3331, 0.0001, 0.5446], ["Si", 0.1663, 0.1661, 0.5448], ["Si", 0.3324, 0.5, 0.5448], ["Si", 0.5001, 0.8331, 0.5447], ["Si", 0.4997, 0.3332, 0.5438], ["Si", 0.6674, 0.6676, 0.5447], ["Si", 0.8334, 0.0004, 0.5439], ["Si", 0.6662, 0.1672, 0.5429], ["Si", 0.8339, 0.5003, 0.5445], ["Si", 0.0001, 0.833, 0.5447], ["Si", 0.0006, 0.3342, 0.5442], ["C", 0.1667, 0.5, 0.5307], ["C", 0.3333, 0.8333, 0.5307], ["C", 0.1667, 1.0, 0.5307], ["C", 0.3333, 0.3333, 0.5307], ["C", 0.5, 0.6667, 0.5307], ["C", 0.5, 0.1667, 0.5307], ["C", 0.6667, 0.5, 0.5307], ["C", 0.8333, 0.8333, 0.5307], ["C", 0.6667, 1.0, 0.5307], ["C", 0.8333, 0.3333, 0.5307], ["C", 0.0, 0.6667, 0.5307], ["C", 0.0, 0.1667, 0.5307], ["Si", 0.1667, 0.5, 0.4893], ["Si", 0.3333, 0.8333, 0.4893], ["Si", 0.1667, 1.0, 0.4893], ["Si", 0.3333, 0.3333, 0.4893], ["Si", 0.5, 0.6667, 0.4893], ["Si", 0.5, 0.1667, 0.4893], ["Si", 0.6667, 0.5, 0.4893], ["Si", 0.8333, 0.8333, 0.4893], ["Si", 0.6667, 1.0, 0.4893], ["Si", 0.8333, 0.3333, 0.4893], ["Si", 0.0, 0.6667, 0.4893], ["Si", 0.0, 0.1667, 0.4893], ["C", 0.1667, 0.6667, 0.4755], ["C", 0.3333, 0.0, 0.4755], ["C", 0.1667, 0.1667, 0.4755], ["C", 0.3333, 0.5, 0.4755], ["C", 0.5, 0.8333, 0.4755], ["C", 0.5, 0.3333, 0.4755], ["C", 0.6667, 0.6667, 0.4755], ["C", 0.8333, 0.0, 0.4755], ["C", 0.6667, 0.1667, 0.4755], ["C", 0.8333, 0.5, 0.4755], ["C", 0.0, 0.8333, 0.4755], ["C", 0.0, 0.3333, 0.4755], ["Si", 0.1667, 0.6667, 0.4342], ["Si", 0.3333, 0.0, 0.4342], ["Si", 0.1667, 0.1667, 0.4342], ["Si", 0.3333, 0.5, 0.4342], ["Si", 0.5, 0.8333, 0.4342], ["Si", 0.5, 0.3333, 0.4342], ["Si", 0.6667, 0.6667, 0.4342], ["Si", 0.8333, 0.0, 0.4342], ["Si", 0.6667, 0.1667, 0.4342], ["Si", 0.8333, 0.5, 0.4342], ["Si", 0.0, 0.8333, 0.4342], ["Si", 0.0, 0.3333, 0.4342], ["C", 1.0, 0.5, 0.4206], ["C", 0.1667, 0.8333, 0.4206], ["C", 0.0, 0.0, 0.4206], ["C", 0.1667, 0.3333, 0.4206], ["C", 0.3333, 0.6667, 0.4206], ["C", 0.3333, 0.1667, 0.4206], ["C", 0.5, 0.5, 0.4206], ["C", 0.6667, 0.8333, 0.4206], ["C", 0.5, 1.0, 0.4206], ["C", 0.6667, 0.3333, 0.4206], ["C", 0.8333, 0.6667, 0.4206], ["C", 0.8333, 0.1667, 0.4206], ["Si", 1.0, 0.5, 0.3791], ["Si", 0.1667, 0.8333, 0.3791], ["Si", 0.0, 0.0, 0.3791], ["Si", 0.1667, 0.3333, 0.3791], ["Si", 0.3333, 0.6667, 0.3791], ["Si", 0.3333, 0.1667, 0.3791], ["Si", 0.5, 0.5, 0.3791], ["Si", 0.6667, 0.8333, 0.3791], ["Si", 0.5, 1.0, 0.3791], ["Si", 0.6667, 0.3333, 0.3791], ["Si", 0.8333, 0.6667, 0.3791], ["Si", 0.8333, 0.1667, 0.3791], ["C", 0.1667, 0.6667, 0.3653], ["C", 0.3333, 0.0, 0.3653], ["C", 0.1667, 0.1667, 0.3653], ["C", 0.3333, 0.5, 0.3653], ["C", 0.5, 0.8333, 0.3653], ["C", 0.5, 0.3333, 0.3653], ["C", 0.6667, 0.6667, 0.3653], ["C", 0.8333, 0.0, 0.3653], ["C", 0.6667, 0.1667, 0.3653], ["C", 0.8333, 0.5, 0.3653], ["C", 0.0, 0.8333, 0.3653], ["C", 0.0, 0.3333, 0.3653], ["H", 0.1667, 0.6667, 0.3419], ["H", 0.3333, 0.0, 0.3419], ["H", 0.1667, 0.1667, 0.3419], ["H", 0.3333, 0.5, 0.3419], ["H", 0.5, 0.8333, 0.3419], ["H", 0.5, 0.3333, 0.3419], ["H", 0.6667, 0.6667, 0.3419], ["H", 0.8333, 0.0, 0.3419], ["H", 0.6667, 0.1667, 0.3419], ["H", 0.8333, 0.5, 0.3419], ["H", 0.0, 0.8333, 0.3419], ["H", 0.0, 0.3333, 0.3419], ["Si", 0.0016, 0.5017, 0.9995], ["Si", 0.1627, 0.8347, 0.9998], ["Si", 0.9918, 0.9926, 0.0002], ["Si", 0.1669, 0.3279, 0.0015], ["Si", 0.3275, 0.663, 0.9999], ["Si", 0.3324, 0.1661, 0.0018], ["Si", 0.4972, 0.4963, 0.9998], ["Si", 0.6698, 0.8348, 0.9992], ["Si", 0.5036, 0.0022, 0.001], ["Si", 0.6662, 0.33, 0.0011], ["Si", 0.8341, 0.6597, 0.9975], ["Si", 0.8286, 0.1676, 0.0017], ["C", 0.1654, 0.6686, 0.0135], ["C", 0.3337, 0.9993, 0.013], ["C", 0.1623, 0.1602, 0.0143], ["C", 0.3318, 0.499, 0.0138], ["C", 0.4981, 0.8301, 0.0119], ["C", 0.5004, 0.3331, 0.0141], ["C", 0.6648, 0.6646, 0.0119], ["C", 0.8313, 0.0012, 0.0143], ["C", 0.6647, 0.1655, 0.0163], ["C", 0.8335, 0.4943, 0.0137], ["C", 0.9977, 0.8314, 0.0139], ["C", 0.0013, 0.333, 0.0128], ["Si", 0.1659, 0.6671, 0.0549], ["Si", 0.3332, 0.9999, 0.0549], ["Si", 0.1651, 0.1646, 0.0554], ["Si", 0.3335, 0.5003, 0.0551], ["Si", 0.4997, 0.8323, 0.0545], ["Si", 0.5008, 0.3338, 0.0553], ["Si", 0.6662, 0.666, 0.054], ["Si", 0.8329, 1.0, 0.0552], ["Si", 0.6665, 0.1667, 0.0562], ["Si", 0.8337, 0.499, 0.0547], ["Si", 0.9994, 0.8328, 0.0547], ["Si", 0.0, 0.3333, 0.0549], ["C", 0.1667, 0.5, 0.0687], ["C", 0.3333, 0.8333, 0.0687], ["C", 0.1667, 1.0, 0.0687], ["C", 0.3333, 0.3333, 0.0687], ["C", 0.5, 0.6667, 0.0687], ["C", 0.5, 0.1667, 0.0687], ["C", 0.6667, 0.5, 0.0687], ["C", 0.8333, 0.8333, 0.0687], ["C", 0.6667, 1.0, 0.0687], ["C", 0.8333, 0.3333, 0.0687], ["C", 0.0, 0.6667, 0.0687], ["C", 0.0, 0.1667, 0.0687], ["Si", 0.1667, 0.5, 0.1101], ["Si", 0.3333, 0.8333, 0.1101], ["Si", 0.1667, 1.0, 0.1101], ["Si", 0.3333, 0.3333, 0.1101], ["Si", 0.5, 0.6667, 0.1101], ["Si", 0.5, 0.1667, 0.1101], ["Si", 0.6667, 0.5, 0.1101], ["Si", 0.8333, 0.8333, 0.1101], ["Si", 0.6667, 1.0, 0.1101], ["Si", 0.8333, 0.3333, 0.1101], ["Si", 0.0, 0.6667, 0.1101], ["Si", 0.0, 0.1667, 0.1101], ["C", 0.1667, 0.6667, 0.1239], ["C", 0.3333, 0.0, 0.1239], ["C", 0.1667, 0.1667, 0.1239], ["C", 0.3333, 0.5, 0.1239], ["C", 0.5, 0.8333, 0.1239], ["C", 0.5, 0.3333, 0.1239], ["C", 0.6667, 0.6667, 0.1239], ["C", 0.8333, 0.0, 0.1239], ["C", 0.6667, 0.1667, 0.1239], ["C", 0.8333, 0.5, 0.1239], ["C", 0.0, 0.8333, 0.1239], ["C", 0.0, 0.3333, 0.1239], ["Si", 0.1667, 0.6667, 0.1652], ["Si", 0.3333, 0.0, 0.1652], ["Si", 0.1667, 0.1667, 0.1652], ["Si", 0.3333, 0.5, 0.1652], ["Si", 0.5, 0.8333, 0.1652], ["Si", 0.5, 0.3333, 0.1652], ["Si", 0.6667, 0.6667, 0.1652], ["Si", 0.8333, 0.0, 0.1652], ["Si", 0.6667, 0.1667, 0.1652], ["Si", 0.8333, 0.5, 0.1652], ["Si", 0.0, 0.8333, 0.1652], ["Si", 0.0, 0.3333, 0.1652], ["C", 1.0, 0.5, 0.1789], ["C", 0.1667, 0.8333, 0.1789], ["C", 0.0, 0.0, 0.1789], ["C", 0.1667, 0.3333, 0.1789], ["C", 0.3333, 0.6667, 0.1789], ["C", 0.3333, 0.1667, 0.1789], ["C", 0.5, 0.5, 0.1789], ["C", 0.6667, 0.8333, 0.1789], ["C", 0.5, 1.0, 0.1789], ["C", 0.6667, 0.3333, 0.1789], ["C", 0.8333, 0.6667, 0.1789], ["C", 0.8333, 0.1667, 0.1789], ["Si", 1.0, 0.5, 0.2203], ["Si", 0.1667, 0.8333, 0.2203], ["Si", 0.0, 0.0, 0.2203], ["Si", 0.1667, 0.3333, 0.2203], ["Si", 0.3333, 0.6667, 0.2203], ["Si", 0.3333, 0.1667, 0.2203], ["Si", 0.5, 0.5, 0.2203], ["Si", 0.6667, 0.8333, 0.2203], ["Si", 0.5, 1.0, 0.2203], ["Si", 0.6667, 0.3333, 0.2203], ["Si", 0.8333, 0.6667, 0.2203], ["Si", 0.8333, 0.1667, 0.2203], ["C", 0.1667, 0.6667, 0.2341], ["C", 0.3333, 0.0, 0.2341], ["C", 0.1667, 0.1667, 0.2341], ["C", 0.3333, 0.5, 0.2341], ["C", 0.5, 0.8333, 0.2341], ["C", 0.5, 0.3333, 0.2341], ["C", 0.6667, 0.6667, 0.2341], ["C", 0.8333, 0.0, 0.2341], ["C", 0.6667, 0.1667, 0.2341], ["C", 0.8333, 0.5, 0.2341], ["C", 0.0, 0.8333, 0.2341], ["C", 0.0, 0.3333, 0.2341], ["H", 0.1667, 0.6667, 0.2575], ["H", 0.3333, 0.0, 0.2575], ["H", 0.1667, 0.1667, 0.2575], ["H", 0.3333, 0.5, 0.2575], ["H", 0.5, 0.8333, 0.2575], ["H", 0.5, 0.3333, 0.2575], ["H", 0.6667, 0.6667, 0.2575], ["H", 0.8333, 0.0, 0.2575], ["H", 0.6667, 0.1667, 0.2575], ["H", 0.8333, 0.5, 0.2575], ["H", 0.0, 0.8333, 0.2575], ["H", 0.0, 0.3333, 0.2575], ["O", 0.8531, 0.043, 0.9241], ["O", 0.5285, 0.8078, 0.8313], ["P", 0.6751, 0.9349, 0.8158], ["O", 0.5331, 0.0397, 0.634], ["O", 0.2487, 0.8807, 0.8015], ["O", 0.8954, 0.3993, 0.8928], ["O", 0.5351, 0.0275, 0.9656], ["O", 0.8068, 0.1817, 0.9661], ["P", 0.6646, 0.1672, 0.9508], ["O", 0.4259, 0.4583, 0.7294], ["O", 0.3542, 0.6703, 0.6365], ["O", 0.2722, 0.8819, 0.8568], ["O", 0.6715, 0.4866, 0.7196], ["P", 0.3102, 0.151, 0.6673], ["O", 0.8008, 0.9643, 0.8349], ["O", 0.462, 0.8495, 0.6779], ["O", 0.1708, 0.8487, 0.6362], ["O", 0.0026, 0.4614, 0.7926], ["O", 0.8564, 0.0651, 0.6732], ["O", 0.3109, 0.2985, 0.9195], ["O", 0.3042, 0.6478, 0.9634], ["O", 0.1426, 0.3577, 0.8488], ["O", 0.6548, 0.298, 0.9652], ["P", 0.3954, 0.6939, 0.6696], ["La", 0.187, 0.4309, 0.7769], ["O", 0.4793, 0.6242, 0.6795], ["O", 0.0673, 0.0834, 0.8803], ["O", 0.1552, 0.549, 0.7364], ["O", 0.6937, 0.861, 0.9637], ["O", 0.5568, 0.4176, 0.7705], ["P", 0.1916, 0.8574, 0.93], ["O", 0.2353, 0.8015, 0.7152], ["O", 0.0081, 0.5862, 0.6975], ["La", 0.2799, 0.0962, 0.883], ["O", 0.8409, 0.5704, 0.8029], ["O", 0.3532, 0.1867, 0.6351], ["O", 0.345, 0.4272, 0.8123], ["O", 0.6455, 0.6701, 0.7485], ["O", 0.9619, 0.973, 0.6347], ["La", 0.6562, 0.5575, 0.6693], ["O", 0.8406, 0.6598, 0.6354], ["O", 0.1676, 0.4677, 0.9222], ["O", 0.3948, 0.3107, 0.6841], ["O", 0.1716, 0.6993, 0.9241], ["P", 0.5869, 0.5041, 0.7436], ["O", 0.8715, 0.4158, 0.8393], ["P", 0.5407, 0.7008, 0.8541], ["O", 0.091, 0.6599, 0.8284], ["P", 0.5724, 0.7589, 0.7627], ["O", 0.1853, 0.3363, 0.7058], ["O", 0.0328, 0.5091, 0.9633], ["O", 0.1894, 0.3183, 0.9655], ["O", 0.373, 0.3388, 0.8594], ["O", 0.6077, 0.7748, 0.8819], ["O", 0.6596, 0.3124, 0.6338], ["La", 0.0016, 0.2474, 0.8943], ["O", 0.6809, 0.1906, 0.6787], ["O", 0.1491, 0.3235, 0.6355], ["O", 0.4063, 0.149, 0.8128], ["O", 0.8083, 0.7915, 0.9241], ["P", 0.947, 0.5293, 0.8142], ["O", 0.505, 0.4888, 0.633], ["O", 0.0828, 0.8705, 0.9118], ["O", 0.2857, 0.1913, 0.7314], ["O", 0.5845, 0.865, 0.7396], ["O", 0.0541, 0.9518, 0.7315], ["P", 0.3314, 0.0407, 0.7891], ["O", 0.9949, 0.4847, 0.6359], ["P", 0.8165, 0.4448, 0.8722], ["O", 0.8035, 0.1855, 0.6321], ["O", 0.4601, 0.4588, 0.9636], ["P", 0.1675, 0.5748, 0.9425], ["La", 0.4947, 0.9998, 0.7176], ["O", 0.6935, 0.8587, 0.6364], ["P", 0.3251, 0.3183, 0.9513], ["O", 0.3703, 0.0646, 0.6809], ["La", 0.063, 0.8321, 0.6794], ["P", 0.8333, 0.9346, 0.657], ["P", 0.3017, 0.4152, 0.8447], ["La", 0.0111, 0.3386, 0.6702], ["O", 0.9665, 0.9791, 0.9644], ["O", 0.3758, 0.5786, 0.8575], ["O", 0.623, 0.6343, 0.8396], ["P", 0.3128, 0.3228, 0.7121], ["O", 0.6534, 0.3472, 0.8686], ["O", 0.1979, 0.0608, 0.7788], ["O", 0.1671, 0.849, 0.9641], ["O", 0.6821, 0.8374, 0.788], ["O", 0.2377, 0.6046, 0.6843], ["La", 0.8716, 0.8352, 0.8741], ["P", 0.6648, 0.1779, 0.6464], ["O", 0.8255, 0.8199, 0.678], ["O", 0.055, 0.8789, 0.8347], ["P", 0.83, 0.9153, 0.9422], ["O", 0.4223, 0.6525, 0.7722], ["O", 0.4133, 0.0428, 0.7623], ["P", 0.1326, 0.0832, 0.7496], ["O", 0.1545, 0.0925, 0.6738], ["O", 0.3407, 0.975, 0.9225], ["O", 0.6494, 0.0482, 0.8042], ["O", 0.0736, 0.1796, 0.758], ["La", 0.5874, 0.408, 0.8232], ["O", 0.33, 0.1866, 0.9656], ["P", 0.1563, 0.6379, 0.7113], ["O", 0.6662, 0.1648, 0.9192], ["O", 0.8611, 0.6032, 0.8718], ["O", 0.8435, 0.643, 0.9643], ["P", 0.164, 0.8304, 0.8328]]}, "definitions": "The barrier for holes is the channel's valence edge less the insulator's, and that for electrons is the insulator's conduction edge less the channel's. By our own rule, the glass's valence edge passes over one filled level for every 20 anions, which in oxides usually puts it 0.2 to 0.7 eV under the highest, and with nitrogen can put it further. Its conduction edge passes over up to as many empty levels that are spread over fewer than ten atoms.", "run_times": ["r²SCAN and HSE06 on the channel's crystal (8 atoms): 8 s on 16 vCPUs (Intel Xeon).", "melt, quench and vibrations of the glass with PET-MAD, 6 runs (109 atoms): 2,513 to 5,210 s each on 4 vCPUs (AMD EPYC).", "r²SCAN relaxation of the glass in the DFT code, 6 runs (109 atoms): 321 to 1,168 s each on 16 vCPUs (AMD EPYC, Intel Xeon).", "levels of the glass in the DFT code, once with HSE06 and twice with dielectric-dependent PBE0, 6 runs (109 atoms): 305 to 1,242 s each on 16 vCPUs (AMD EPYC, Intel Xeon).", "melt and quench of the insulator on the channel with PET-MAD, 10 runs (276 atoms): 651 to 3,178 s each on 16 vCPUs (AMD EPYC, Intel Xeon).", "r²SCAN relaxation of the stack in the DFT code, 10 runs (372 atoms): 273 to 530 s each on 16 vCPUs (AMD EPYC, Intel Xeon)."]}